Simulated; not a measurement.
{"material": "an amorphous solid of 65.0% SiO₂, 5.0% B₂O₃, 17.6% Na₂O, 7.5% CaO, 4.9% MgO by moles", "nominal_atomic_percent": {"B": 3.36, "Ca": 2.52, "Mg": 1.65, "Na": 11.83, "O": 58.8, "Si": 21.84}, "how_its_cells_were_made": "The learned potential PET-MAD-S 1.6 cooled 6 melts of about 101 atoms (starting temperature 3900 to 4500 K) at 110 to 120 K/ps, with its pressure corrected to DFT's, to 45% of their starting temperature, and then to 300 K in a few ps. VASP, in r²SCAN+rVV10 without spin, then relaxed each glass's atoms and volume at 0 K. Springs kept the hot anions from pairing. So fast a quench leaves more disorder than a real glass has, and the composition may really crystallise or unmix.", "caution": "Some of these results are doubtful; see the notes after them.", "cell": "Number 1 of 6. One cell's values scatter about the glass's.", "atoms_in_the_cell": {"B": 4, "Ca": 2, "Mg": 2, "Na": 12, "O": 60, "Si": 22}, "structure": {"method": "A learned potential's quench, last relaxed in r²SCAN+rVV10 by our DFT code.", "cubic_cell_side_angstrom": 11.085, "positions_angstrom": {"B": [[7.68, 9.25, 2.89], [7.01, 3.7, 4.08], [3.76, 7.36, 10.8], [0.82, 1.22, 10.6]], "Ca": [[8.99, 0.77, 10.51], [3.35, 10.59, 9.91]], "Mg": [[10.59, 3.66, 0.2], [6.87, 10.56, 5.28]], "Na": [[1.68, 5.41, 6.64], [8.19, 2.48, 6.27], [10.09, 8.83, 4.86], [10.04, 2.88, 3.47], [6.24, 1.27, 8.47], [4.83, 9.55, 2.58], [0.96, 5.11, 3.22], [6.83, 6.32, 1.1], [3.16, 0.03, 6.35], [6.66, 9.06, 10.72], [10.71, 2.43, 7.89], [10.24, 6.76, 1.13]], "O": [[2.83, 6.39, 10.58], [3.12, 7.8, 3.03], [8.32, 4.22, 4.65], [9.45, 4.73, 9.93], [4.1, 8.25, 9.8], [1.32, 9.89, 1.5], [0.23, 8.7, 7.9], [9.22, 2.75, 1.24], [0.73, 5.04, 0.69], [1.1, 9.12, 3.89], [1.71, 10.91, 8.23], [3.13, 8.79, 5.39], [7.11, 8.71, 1.91], [5.75, 9.08, 4.82], [1.74, 1.45, 5.25], [2.56, 0.35, 3.12], [9.8, 5.89, 3.19], [5.93, 4.47, 4.66], [0.22, 10.55, 6.04], [4.38, 7.51, 0.9], [6.74, 2.32, 4.45], [2.39, 7.35, 8.09], [8.65, 8.95, 7.02], [9.25, 6.69, 8.29], [9.24, 6.7, 5.69], [0.11, 0.02, 10.75], [7.72, 10.42, 9.26], [4.67, 8.61, 7.32], [10.02, 10.95, 8.22], [6.96, 1.57, 0.91], [3.92, 2.43, 4.06], [1.43, 8.84, 10.24], [4.16, 1.64, 9.45], [0.31, 6.56, 9.52], [10.98, 4.63, 7.72], [0.1, 2.25, 10.16], [6.7, 6.92, 9.99], [7.33, 6.61, 4.11], [2.87, 3.81, 10.67], [0.0, 0.28, 3.59], [5.25, 6.22, 2.85], [4.8, 6.73, 5.38], [4.78, 6.13, 8.32], [8.26, 2.45, 9.17], [4.38, 2.19, 0.96], [10.1, 8.85, 0.47], [10.22, 1.92, 5.59], [3.0, 5.38, 1.83], [1.51, 6.63, 4.83], [8.21, 9.86, 3.87], [7.27, 4.06, 0.05], [7.04, 4.67, 8.57], [2.15, 1.24, 10.97], [6.97, 6.91, 7.22], [1.4, 2.89, 3.05], [5.06, 10.73, 0.46], [5.48, 0.68, 2.87], [7.75, 0.27, 6.8], [7.08, 3.8, 2.59], [5.19, 0.57, 5.5]], "Si": [[1.08, 7.85, 8.97], [0.36, 9.58, 0.23], [1.25, 10.48, 2.99], [5.84, 6.02, 4.35], [8.75, 5.8, 4.36], [3.99, 7.53, 8.32], [2.28, 5.08, 0.38], [3.88, 6.66, 2.21], [10.32, 5.58, 8.75], [7.63, 3.04, 1.3], [8.52, 7.32, 7.02], [4.68, 8.34, 5.68], [5.29, 1.57, 4.27], [0.35, 10.32, 7.66], [5.44, 0.97, 1.25], [2.39, 1.91, 3.77], [6.43, 6.2, 8.62], [8.47, 10.4, 7.85], [2.15, 7.97, 4.37], [7.97, 3.93, 9.66], [0.19, 0.85, 5.16], [3.45, 2.29, 10.71]]}}, "density": {"method": "The volume that VASP's r²SCAN+rVV10 gave after the learned potential's quench.", "known_error": "It was 4% from the measured density (root mean square) in 45 oxide glasses and dense films.", "g_per_cm3": 2.47}, "thermal_conductivity": {"method": "Calculated by the harmonic theory of Allen and Feldman, in r²SCAN+rVV10 without spin, by our plane-wave PAW DFT code. That relaxed the cell's atoms again at its volume, to 0.003 eV/Å, and found its force constants by perturbation theory, at 500 eV and Γ. They were interpolated to 4×4×4 wavevectors, with the long-ranged forces of the Born charges. A mode's diffusivity sums its couplings to the others by the heat flux, and we gave that sum's delta function a Gaussian's standard deviation of 1.3 meV, which is four spacings of the lower half of the modes. The modes have Bose–Einstein statistics, and the structure is frozen at every temperature. Anharmonicity, the long free paths of sound waves, any electrons' heat and a film's interfaces are left out.", "known_error": "It usually reads low, and it failed its check on films. For about 55 bulk oxide glasses at room temperature, it gave a median 0.8 of the measured value, and 0.65 to 1.1 for eight in ten. About a quarter of those were measured as diffusivities, which we multiplied by our own heat capacities. For 19 oxide and nitride films the median was 0.8 too, but that range was 0.5 to 1.6, and it predicted the changes between one laboratory's films no better than assuming none. In–Zn and In–Ga–Zn oxides read 0.45 to 0.75, and no oxide of Hf or Zr could be checked. Other temperatures are nearly unchecked, and the cold values can be much lower still, as Si₃N₄'s was at 100 K.", "at_300_k_w_per_m_k": 0.777, "along_x_y_and_z_at_300_k_w_per_m_k": [0.789, 0.758, 0.784], "by_temperature_w_per_m_k": {"100 K": 0.425, "150 K": 0.568, "200 K": 0.662, "250 K": 0.728, "300 K": 0.777, "400 K": 0.844, "500 K": 0.886, "600 K": 0.914}}, "dielectric_response": {"method": "Perturbation theory in r²SCAN+rVV10 by our DFT code, on a shifted 2×2×2 mesh, with the ions' part from the harmonic modes at Γ. One soft mode can dominate that part in a cell.", "known_error": "These weren't themselves checked against measurements. In 356 oxide cells both constants were a median 2% above those of a method in VASP, whose static constant erred by about 25% against measured oxides. That one was 1.6 to 1.8 times too high for five of nine films with much La or Zr, and only 0.4 to 0.6 of the four highest measured constants, those of Nb₂O₅, SrTa₂O₆, LaLuO₃ and a bismuth borate.", "electronic_dielectric_constant": 2.33, "static_dielectric_constant": 6.23, "mean_born_charges_e": {"B": 2.05, "Ca": 2.3, "Mg": 1.96, "Na": 1.09, "O": -1.6, "Si": 3.02}}, "notes_on_the_results": {"caution": ["In this cell, as last relaxed in r²SCAN+rVV10 by our DFT code, boron has only two neighbours within 2 Å at 1 of 4 sites. The learned potential's fast quench often leaves such atoms, which a real glass needn't have. In r²SCAN+rVV10, cells with them typically have a harmonic mode at 1,800 to 2,100 cm⁻¹, which cells without them lack."]}, "run_times": ["r²SCAN+rVV10 relaxation, perturbation theory with a field and Allen–Feldman sums in our DFT code (102 atoms): 479 s on 16 vCPUs (AMD EPYC)."]}